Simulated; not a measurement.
{"film": "amorphous Ga₂O₃", "defect": "an oxygen vacancy", "method": "Plane-wave PAW DFT in VASP 6.6.1, with the potentials In_d, Ga_d_GW, Zn, O and H, at 450 eV, in a periodic amorphous cell of about 72 metal atoms, made self-consistent at the one k-point (¼, ¼, ¼). Each run begins with a rough one in PBEsol, which in a charged cell gives a BRMIX warning, as it starts from neutral atoms. Every run is a single point at a structure that r²SCAN relaxed in our DFT code, in a cell that a learned potential had quenched. A defect's structure is a minimum from a search about one site. It needn't be the lowest there, nor its charge the stable one. The cell has one defect for about 100 O, and a uniform background cancels any charge. Its O are matched to the perfect film's by the least movement, which also names any vacant site, and a distance from the defect is from the nearest of that site and its H. The O K edge is the absorption of X-rays by one O's 1s electron, in the dipole approximation, as the mean of three polarisations. The cell is made self-consistent, without spin, with a whole 1s electron or half of one taken from that O and from the cell, in the meta-GGA r²SCAN or LAK. With that density held, the empty levels are found at four special k-points. A line's energy is its level, plus the cost in total energy of the whole hole in the same functional, plus one constant for each method, which puts crystalline ZnO's highest peak at 537.6 eV, the median of seven published spectra, which span 1.1 eV. Lines are Gaussians, 1 eV wide at half height, and there are no vibrations or excitations of a second electron. Everything is for 528 to 548 eV. The edge is where the cross-section first reaches 0.25 Mb, the mean energy is weighted by it, and a peak is a maximum that stands out by 3% of the highest. An initial-state shift is the depth of r²SCAN's 1s level with no hole, less the mean in the perfect cell. For that, the levels of the half of the atoms that lie furthest from the defect are aligned with the perfect cell's. The O is the hydroxyl's, or at a vacancy the one within 4 Å whose level the vacancy changes most, up or down. It's compared with the O at the same site of the perfect film. A film's spectrum would be the mean over all its O. In, Ga and Zn count as bonded to O within 2.65, 2.35 and 2.5 Å, and to H within 2.45, 2.2 and 2.25, and H to O within 1.3.", "film's_making": "The film is modelled by 8 cubic, periodic and stoichiometric cells of 180 atoms, with no surface and no hydrogen of their own. A learned potential cooled each from a melt, at 10 K/ps from 1,900 to 700 K, at no pressure. r²SCAN relaxed the cells to zero pressure, though a cube keeps a shear stress of about 1 GPa, and aged them: it put a vacancy (neutral, and +2) or a proton at each O, or a hydride beside each metal atom, relaxed, undid that and relaxed again, and kept any form that was over 0.04 eV lower with no O–O or metal–metal bond. A wider search can still find lower ones. A sputtered or ALD film isn't made so, and its structure may differ.", "known_errors": "At three sites in r²SCAN with a whole hole, a 3×3×3 mesh in place of the four k-points changed the cross-section by 1% on average, and moved the edge and peaks by at most 0.1 eV, though a faint peak can come or go. No larger cell was tried, and no second code has repeated a spectrum.", "lab_check": "Six measured peaks of crystalline β-Ga₂O₃, In₂O₃ and Mg(OH)₂ were compared with our nearest ones. On the scale that we had fixed beforehand, from the highest peaks of ZnO and MgO, r²SCAN's with a whole hole were 1.0 eV off on average, or 30% of the peaks' spacing, which misses our bar of 15%. That matched different peaks of MgO, so after seeing the spectra we set the scale here on ZnO alone. On it the miss is 0.5 eV (15%) with a whole hole in either functional, which is no fresh test. Half a hole does as well on the oxides, but gives no separate first peak in the hydroxide. The heights weren't checked, and we found no measured spectrum of a film like these or of a defect.", "series": "O K edges: oxygen vacancies in amorphous Ga₂O₃", "cell": {"name": "cell 1, site 80", "atoms_with_no_defect": "Ga72 O108", "side_Å": 12.95, "film's_density_g/cm³": 5.26}, "charge": "0", "metals_about_the_vacant_site_in_the_perfect_film": "Ga3", "atoms_within_4_Å_of_the_defect_or_described_below,_by_their_numbers_in_this_cell,_xyz_in_Å": "the vacant site: 0.00 0.00 0.00; Ga 57: -1.23 0.25 -0.21; Ga 18: 0.90 0.47 -1.40; O 101: -1.88 0.05 1.53; O 117: -1.97 -0.76 -1.59; O 163: 2.66 -0.90 0.37; O 110: -1.38 -2.48 0.76; Ga 13: -0.72 0.95 2.70; O 167: 0.77 -0.89 -2.71; O 162: -2.14 1.95 -0.63; O 103: 1.12 1.24 2.59; O 151: 0.12 1.99 -2.38; Ga 5: 2.49 0.12 1.93; O 119: 0.31 -1.33 2.87; Ga 70: -0.84 -1.69 -2.67; O 81: 2.66 0.70 -1.82; Ga 45: 0.13 -2.80 1.81; O 152: -1.24 2.69 2.13; O 146: 1.39 -3.38 0.64; Ga 64: -1.72 2.21 -2.47; Ga 12: -2.77 -1.62 1.93", "about_this_form": ["The film doesn't go back once this defect is undone, so its changes include a lasting rearrangement."], "O": "atom 101", "is": "the most changed O within 4 Å", "neighbours_(and_how_many_O_each_metal_has)": "Ga at 1.87 Å (3 O), Ga at 1.87 Å (4 O), Ga at 1.94 Å (5 O)", "from_the_defect_Å": 2.42, "in_the_perfect_film": "Ga at 1.86 Å (5 O), Ga at 1.90 Å (5 O), Ga at 1.92 Å (5 O)", "moved_from_there_Å": 0.38, "initial-state_shift_in_r²SCAN_eV": 0.66, "of_which_the_change_from_the_perfect_film_eV": 0.7, "absorption_in_the_perfect_film": {"cross-section_in_Mb_at_every_0.5_eV_from_528_eV": {"r²SCAN, whole hole": "0.00 0.00 0.00 0.00 0.00 0.00 0.00 0.01 0.05 0.13 0.33 0.60 0.89 1.22 1.36 1.08 0.73 0.56 0.52 0.58 0.66 0.68 0.74 0.86 0.89 0.80 0.73 0.70 0.66 0.67 0.67 0.58 0.45 0.38 0.36 0.34 0.31 0.27 0.27 0.29 0.31", "r²SCAN, half a hole": "0.00 0.00 0.00 0.00 0.00 0.00 0.01 0.03 0.08 0.16 0.27 0.41 0.64 0.96 1.25 1.26 0.98 0.71 0.62 0.65 0.72 0.73 0.80 0.91 0.99 1.01 0.92 0.82 0.85 0.99 0.97 0.77 0.60 0.51 0.48 0.44 0.37 0.34 0.35 0.36 0.36", "LAK, whole hole": "0.00 0.00 0.00 0.00 0.00 0.00 0.00 0.01 0.05 0.14 0.33 0.58 0.86 1.17 1.30 1.05 0.72 0.55 0.52 0.57 0.64 0.68 0.73 0.82 0.81 0.75 0.71 0.67 0.62 0.64 0.66 0.59 0.46 0.39 0.35 0.32 0.30 0.27 0.26 0.29 0.31"}, "peaks_in_eV_(and_Mb)": {"r²SCAN, whole hole": "534.9 (1.36), 539.8 (0.90)", "r²SCAN, half a hole": "535.2 (1.30), 540.4 (1.02), 542.7 (1.01)", "LAK, whole hole": "534.9 (1.30), 539.7 (0.83)"}, "edge_eV": {"r²SCAN, whole hole": 532.83, "r²SCAN, half a hole": 532.9, "LAK, whole hole": 532.82}, "mean_energy_eV": {"r²SCAN, whole hole": 539.11, "r²SCAN, half a hole": 539.62, "LAK, whole hole": 539.12}}, "absorption_with_the_defect": {"cross-section_in_Mb_at_every_0.5_eV_from_528_eV": {"r²SCAN, whole hole": "0.00 0.00 0.00 0.00 0.00 0.00 0.00 0.00 0.02 0.12 0.41 0.84 1.05 1.04 1.06 1.02 0.82 0.75 0.80 0.73 0.68 0.73 0.79 0.81 0.71 0.59 0.53 0.50 0.48 0.45 0.43 0.45 0.48 0.48 0.42 0.36 0.34 0.30 0.27 0.25 0.26", "r²SCAN, half a hole": "0.00 0.00 0.00 0.00 0.00 0.00 0.00 0.01 0.04 0.16 0.42 0.68 0.79 0.91 1.08 1.08 0.90 0.89 0.95 0.87 0.81 0.87 1.00 1.01 0.90 0.78 0.68 0.61 0.59 0.59 0.61 0.63 0.62 0.55 0.48 0.45 0.41 0.35 0.31 0.29 0.32", "LAK, whole hole": "0.00 0.00 0.00 0.00 0.00 0.00 0.00 0.00 0.02 0.13 0.41 0.82 1.01 1.02 1.03 1.00 0.83 0.76 0.80 0.73 0.67 0.67 0.71 0.76 0.67 0.55 0.50 0.49 0.47 0.45 0.42 0.44 0.48 0.46 0.39 0.35 0.33 0.29 0.27 0.25 0.26"}, "peaks_in_eV_(and_Mb)": {"r²SCAN, whole hole": "535.1 (1.06), 537.0 (0.80), 539.3 (0.81), 544.2 (0.49)", "r²SCAN, half a hole": "535.2 (1.11), 536.9 (0.96), 539.3 (1.03), 543.6 (0.64)", "LAK, whole hole": "535.1 (1.04), 537.0 (0.80), 539.4 (0.76), 544.1 (0.48)"}, "edge_eV": {"r²SCAN, whole hole": 532.78, "r²SCAN, half a hole": 532.71, "LAK, whole hole": 532.76}, "mean_energy_eV": {"r²SCAN, whole hole": 538.86, "r²SCAN, half a hole": 539.24, "LAK, whole hole": 538.84}}, "change_from_the_perfect_film_eV": {"edge": {"r²SCAN, whole hole": -0.05, "r²SCAN, half a hole": -0.19, "LAK, whole hole": -0.06}, "mean energy": {"r²SCAN, whole hole": -0.25, "r²SCAN, half a hole": -0.38, "LAK, whole hole": -0.28}}, "run_times": ["r²SCAN ground state, with core levels and field gradients, in VASP, 2 runs (179 to 180 atoms): 492 to 582 s each on 16 vCPUs (AMD EPYC, Intel Xeon).", "r²SCAN single point with a core hole, and its absorption at that density, in VASP, 2 runs (179 to 180 atoms): 1,778 to 2,069 s each on 16 vCPUs (AMD EPYC, Intel Xeon).", "r²SCAN single point with half a core hole, and its absorption at that density, in VASP, 2 runs (179 to 180 atoms): 1,753 to 2,220 s each on 16 vCPUs (AMD EPYC, Intel Xeon).", "LAK single point with a core hole, and its absorption at that density, in VASP, 2 runs (179 to 180 atoms): 1,709 to 2,027 s each on 16 vCPUs (AMD EPYC, Intel Xeon).", "LAK ground state, with core levels and field gradients, in VASP, 2 runs (179 to 180 atoms): 582 to 716 s each on 16 vCPUs (Intel Xeon)."]}